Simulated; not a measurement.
{"formula": "Mo2Te3Se", "space_group": "P3m1", "property": "Seebeck coefficient against doping and temperature", "of": {"carriers": "holes"}, "method": {"name": "Boltzmann equation at a constant relaxation time, on HSE06's bands with spin–orbit coupling, as our own script fitted them to its levels and r²SCAN's", "program": "The DFT code and BoltzTraP2 26.3.1", "known_error": "In our tests on 16 doped crystals with gaps under 1 eV in r²SCAN, it missed 66 measured coefficients by 20 μV/K in the median, and nine in ten by under 70. Our checks add no k-points between the lines that a note describes, so a value can occasionally be off by several times what they show, above all where many bands cross near an edge, as in a supercell."}, "notes": ["Each mass is that of one parabolic band with as many holes and the same conductivity or Seebeck coefficient. Those are of the holes alone, and count the undoped crystal's own among them.", "While one sign of carrier conducts, the coefficient depends on how the relaxation time changes with energy, and not on its length. The second set of values has scattering in proportion to the density of states, which in doped crystals missed measurements by more, nearly always falling short, and sometimes had the wrong sign.", "The highest power factor is sought among the dopings of 10¹⁷ to 10²¹ per cm³ that give the coefficient the carriers' own sign, and leave the Fermi level within 0.5 eV of the gap.", "Doping only moves the Fermi level in the static crystal's bands, which is crude at 10²¹ per cm³. Phonon drag and polarons are left out, and whether the crystal can be so doped or so heated isn't calculated.", "The remaining notes are on the crystal's structure and ground state.", "Without spin–orbit coupling, a narrow gap in r²SCAN+rVV10 of a compound of Sb, Te, Hg or Tl can be too wide as well as too narrow."], "caution": "Some of these results are doubtful; see the notes after them.", "values": {"net_doping_per_cm3": [1e+18, 1e+19, 1e+20, 1e+21], "seebeck_coefficient_microvolt_per_K": {"300 K": [579, 381, 187, 34], "600 K": [644, 447, 250, 77], "900 K": [229, 481, 295, 120]}, "seebeck_coefficient_with_scattering_by_density_of_states_microvolt_per_K": {"300 K": [554, 357, 173, 7], "600 K": [621, 424, 227, 30], "900 K": [172, 442, 256, 59]}, "seebeck_coefficient_by_axis_microvolt_per_K": {"a": {"300 K": [582, 384, 190, 34], "600 K": [646, 448, 251, 77], "900 K": [269, 482, 295, 119]}, "c": {"300 K": [488, 289, 89, null], "600 K": [550, 356, 160, null], "900 K": [-624, 338, null, null]}}, "conductivity_over_relaxation_time_1e18_per_ohm_m_s": {"300 K": [0.023, 0.23, 2.3, 19], "600 K": [0.022, 0.22, 2.1, 18], "900 K": [0.037, 0.2, 1.9, 16]}, "conductivity_over_relaxation_time_by_axis_1e18_per_ohm_m_s": {"a": {"300 K": [0.034, 0.34, 3.4, 28], "600 K": [0.032, 0.32, 3.2, 26], "900 K": [0.053, 0.29, 2.9, 24]}, "c": {"300 K": [0.0022, 0.021, 0.14, null], "600 K": [0.00098, 0.0095, 0.077, null], "900 K": [0.0049, 0.0069, null, null]}}, "undoped_seebeck_coefficient_microvolt_per_K": {"600 K": -263, "900 K": -192}, "undoped_seebeck_coefficient_with_scattering_by_density_of_states_microvolt_per_K": {"600 K": -442, "900 K": -204}, "undoped_seebeck_coefficient_by_axis_microvolt_per_K": {"a": {"600 K": -227, "900 K": -143}, "c": {"600 K": -934, "900 K": -750}}, "undoped_conductivity_over_relaxation_time_1e18_per_ohm_m_s": {"600 K": 0.00092, "900 K": 0.035}, "undoped_conductivity_over_relaxation_time_by_axis_1e18_per_ohm_m_s": {"a": {"600 K": 0.0013, "900 K": 0.048}, "c": {"600 K": 0.00014, "900 K": 0.0085}}, "undoped_carriers_of_each_sign_per_cm3": {"600 K": 1.6e+16, "900 K": 6.8e+17}, "fermi_level_below_the_valence_band_top_eV": {"300 K": [-0.11, -0.05, 0.02, 0.2], "600 K": [-0.27, -0.15, -0.03, 0.19], "900 K": [-0.43, -0.27, -0.09, 0.16]}, "conductivity_mass_in_electron_masses": {"300 K": [1.2, 1.2, 1.2, 1.5], "600 K": [1.3, 1.3, 1.3, 1.6], "900 K": [1.4, 1.4, 1.5, 1.7]}, "seebeck_mass_in_electron_masses": {"300 K": [1.9, 1.9, 1.9, 1.1], "600 K": [1.6, 1.6, 1.6, 1.3], "900 K": [1.5, 1.5, 1.5, 1.5]}, "highest_power_factor_over_relaxation_time_1e10_W_per_m_K2_s": {"300 K": 8.2, "600 K": 16, "900 K": 24}, "doping_at_that_power_factor_per_cm3": {"300 K": 1e+20, "600 K": 3e+20, "900 K": 5e+20}, "seebeck_coefficient_at_that_power_factor_microvolt_per_K": {"300 K": 162, "600 K": 170, "900 K": 162}, "gap_of_these_bands_eV": 0.95}, "structure": {"cell": {"a": 3.481, "c": 13.903}, "sites": [["Mo", "1a", 0, 0, 0], ["Mo", "1b", "1/3", "2/3", 0.4844], ["Te", "1a", 0, 0, 0.3535], ["Te", "1a", 0, 0, 0.6149], ["Te", "1b", "1/3", "2/3", 0.8683], ["Se", "1b", "1/3", "2/3", 0.114]], "relaxed_in": "r²SCAN+rVV10", "starting_structure": "a calculated one from the Materials Project"}, "ground_state": {"method": "r²SCAN+rVV10", "program": "dft", "energy_above_hull_meV_per_atom": 21, "magnetic_order": "none"}, "notes_on_the_results": {"notes": ["The bands are r²SCAN's, corrected by a fit to HSE06's own levels at 39 k-points. Near the edges the fit misses a point that is left out of it by about 7 meV, on average.", "The bands have a gap of 0.95 eV, against a gap of 0.65 eV in r²SCAN with spin–orbit coupling.", "The sums count the calculated bands' states within 1.2 eV of the band edges, with BoltzTraP2's limit on the Fermi function's argument (fd._FD_XMAX) set to 60. For the second set, our script finds the mean squared velocity at each energy in bins of 0.005 meV, on up to eight randomly shifted k-meshes.", "BoltzTraP2 interpolated the bands from 325 k-points that symmetry leaves distinct, and misses further points near the edges by about 4 meV. The crystal's lattice planes lie up to 13.9 Å apart, so each k-point near a band edge was put on a line of 12 across the zone, at right angles to those planes. As a check, the sums were repeated with lines of half as many, and with a Fourier series that is smoother from one line to the next, each time with other random shifts. That changes the given tables of Seebeck coefficients and conductivities by 4% or less, with a coefficient's size taken as at least 86 μV/K and at most 500. The values along an axis are null wherever it conducts under 2% as well as the best, since the fit's errors of a few meV can exceed the bands' own dispersion along it.", "The undoped crystal's own electrons and holes change the coefficient by 10 μV/K or more up to 10¹⁹ per cm³ at 900 K, and the second set's often at heavier doping and lower temperature too. Those values hang on the gap, and on giving electrons and holes the same relaxation time.", "The undoped values hang on the gap, and the coefficient above all on the assumption that electrons and holes have the same relaxation time. At 600 K they hold only for a perfect crystal, since a real one's defects can outnumber so few carriers. At 300 K so few carriers cross the gap that they aren't given.", "The values without an axis are for grains of all orientations side by side. It can conduct under 5% as well along c as it does at best, so the coefficient there is of little use, and a few carriers of the other sign can set it.", "The remaining notes are on the crystal's structure and ground state.", "Learned potentials relaxed some other structures of this formula and put them higher, and DFT didn't calculate them, so one may still be lower."]}, "run_times": {"this_property": ["r²SCAN single point, 2 runs (6 atoms): 6 s (98 k-points) and 11 s (324 k-points) on 4 vCPUs (Intel Xeon).", "r²SCAN single point with band energies, 2 runs (6 atoms, 225 k-points): 10 s (bands at 8 k-points) and 14 s (bands at 112 k-points) on 4 vCPUs.", "r²SCAN+SOC single point with band energies, 3 runs (6 atoms, 225 k-points): from 11 s (bands at 7 k-points) to 21 s (bands at 100 k-points) on 16 vCPUs (AMD EPYC), summing to 45 s.", "r²SCAN+SOC single point with band energies, 2 runs (6 atoms, 225 k-points): 21 s (bands at 5 k-points) and 22 s (bands at 4 k-points) on 4 vCPUs.", "Gaussian-process model of a hybrid's correction to the bands, 3 runs: 1 to 2 s each on 4 vCPUs (AMD EPYC), summing to 4 s.", "HSE06+SOC single point with band energies, 2 runs (6 atoms, 36 k-points, light settings): 97 s (bands at 14 k-points) and 1.8 min (bands at 18 k-points) on 16 vCPUs (AMD EPYC).", "r²SCAN+SOC single point with band energies, 2 runs (6 atoms, 225 k-points, bands at 110 k-points): 49 to 77 s each on 16 vCPUs (Intel Xeon).", "BoltzTraP2, band interpolation and Boltzmann transport, 3 runs (6 atoms, 16 bands): from 39 s (181 irreducible k-points) to 40 s (325 irreducible k-points) on 4 vCPUs (AMD EPYC), summing to 2.0 min.", "Together these used 1.9 vCPU-hours."]}}